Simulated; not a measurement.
{"formula": "SrZr4(PO4)6", "space_group": "R-3", "property": "large polarons", "method": {"name": "r²SCAN, by Fröhlich's model and Feynman's solution of it, from the band masses, the Born charges and the vibrations at Γ", "program": "dft", "known_error": "In our tests on six simple semiconductors and halides, the electrons' coupling lay within 20% of the value that follows from measurements in five (listed by Devreese, arXiv:cond-mat/0004497) and was half of it in CuCl (whose measured phonon we took from memory), and holes, edges of d or f bands and compounds of Pb, Bi or Po weren't tested."}, "notes": ["Masses are in electron masses, at the polar phonons' energy from each band edge, and α is the Fröhlich coupling. The model leaves out short-range forces, which can trap a carrier whatever its α.", "Here k is in the reciprocal vectors of the cell that is given.", "The remaining notes are on the crystal's structure and ground state.", "The gap in r²SCAN is typically 20 to 30% too narrow, by our tests."], "structure": {"cell": {"a": 8.738, "c": 23.458}, "sites": [["Sr", "3a", 0, 0, 0], ["Zr", "6c", 0, 0, 0.1496], ["Zr", "6c", 0, 0, 0.3559], ["P", "18f", 0.0083, 0.2907, 0.7476], ["O", "18f", 0.0025, 0.1822, 0.0881], ["O", "18f", 0.0035, 0.8086, 0.1972], ["O", "18f", 0.0568, 0.2201, 0.4029], ["O", "18f", 0.0652, 0.2187, 0.6975]], "relaxed_in": "r²SCAN", "starting_structure": "a calculated one from the Materials Project"}, "values": {"electron_frohlich_coupling": null, "electron_polaron_binding_meV": null, "electron_polaron_mass_m_e": null, "hole_frohlich_coupling": 16.2, "hole_polaron_binding_meV": null, "hole_polaron_mass_m_e": null, "mean_longitudinal_polar_phonon_meV": 61}, "ground_state": {"method": "r²SCAN", "program": "dft", "energy_above_hull_meV_per_atom": 0, "magnetic_order": "none"}, "notes_on_the_results": {"notes": ["ε∞ is 2.87 and ε₀ is 10.9, and 1/ε∞ − 1/ε₀, as a mean over directions, is 0.256. The longitudinal polar modes that screen most lie between 20 and 150 meV. One mean stands for them only roughly.", "Electrons, at the zone-boundary point k = (0, 0.5, 1): the conductivity mass is 14, and α uses ⟨√m⟩² = 13. Summed over the polar modes, α is 15.51, and with a mean phonon of 60 meV the length √(ħ/2mω) is 2.2 Å. The polaron is bound by 1690 meV, and its mass is 21000. With the band's anisotropy, the coupling adds to the polaron's mass, to first order, as α = 19.41 would in a round band. By direction and band, the masses run from about 4.1 to 220 or more, so one mass stands for them only roughly. The polaron's binding and mass are unsure, since so strongly coupled a carrier may well trap itself and hop, which a large polaron's model doesn't describe. Many carriers would lie further from the edge than the band was followed, so the conductivity mass and the polaron's mass are rough. None of these numbers for the electrons counts as a value, since in r²SCAN another valley at a point near k = (0, 0.02, 0.98), or a flat stretch of the band, lies within 0.05 eV of their edge, and the model leaves that out.", "Holes, at the zone-boundary point k = (0, 0.5, 1): the conductivity mass is 23, and α uses ⟨√m⟩² = 15. Summed over the polar modes, α is 16.15, and with a mean phonon of 61 meV the length √(ħ/2mω) is 2.1 Å. The polaron is bound by 1860 meV, and its mass is 33000. With the band's anisotropy, the coupling adds to the polaron's mass, to first order, as α = 19.77 would in a round band. By direction and band, the masses run from about 4.4 to 41 or more, so one mass stands for them only roughly. The polaron's binding and mass count as no value, since so strongly coupled a carrier may well trap itself and hop, which a large polaron's model doesn't describe. Many carriers would lie further from the edge than the band was followed, so the conductivity mass and the polaron's mass are rough.", "Each band within 0.12 eV of an edge is calculated out to 0.4 Å⁻¹ from it, and interpolated smoothly between the calculated directions. The conductivity mass is from the carriers' mean squared speed in those bands, by Boltzmann's weights. Their kT is set to two fifths of the phonons' energy, so that a parabolic band's current would be carried at that energy.", "For the coupling and the range of masses, a band is taken as a parabola in each direction, which understates α and the polaron's mass where it flattens further out. Where it doesn't reach the phonons' energy, the parabola is fitted where it comes nearest to that, and is rough. In the coupling, a split-off band counts by its Boltzmann factor at 300 K, or is left out if it's over 0.04 eV away and flat in some direction. A polaron's mass is the conductivity mass times the factor that Feynman's whole solution gives for the ellipsoid that best fits its band."]}, "run_times": {"this_property": ["r²SCAN DFPT Γ-point phonons, permittivity and Born charges with their ground state (35 atoms, 25 k-points, further k-points of its own for the field's response): 83 s on 16 vCPUs (AMD EPYC).", "r²SCAN single point with band energies, 3 runs (35 atoms, 25 k-points): from 9 s (bands at 15 k-points) to 53 s (bands at 189 k-points) on 16 vCPUs (AMD EPYC), summing to 73 s.", "Together these used 42 vCPU-minutes."]}}